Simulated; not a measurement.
{"formula": "V2CrAl", "space_group": "P4/mmm", "property": "magnetic moments under pressure", "method": {"name": "r²SCAN, from cells of slightly less and more volume with the shape and atoms relaxed, at 0 K", "program": "dft", "known_error": "In our tests of r²SCAN on three strongly magnetic metals, the net moment's fall with pressure was within 12% of the measured one in two of them, but three times too small in YFe₂, and in 29 crystals whose d ln m/d ln V was 1 or more, another meta-GGA found no magnetic order in half, and typically differed by a factor of two in the rest."}, "notes": ["r²SCAN can give V, Cr or Mn moments that are too large, or that the real metal lacks, and may then make it far too soft. In one test, on ten metals in which a third or more of the atoms were of those elements and had at least 1 μB, three bulk moduli were 24 to 43% below the measured ones, and the rest within 18%.", "The remaining notes are on the crystal's structure and ground state.", "r²SCAN puts the magnetic metals Cr, Fe and Co too low in energy beside many of their compounds, so one that has been made can seem unstable, most of all where that element is among its competing phases.", "r²SCAN can give a metal moments that are too large, or that the real one lacks, and can choose the wrong order.", "r²SCAN's large moments on V made several metals' volumes over 5% too large in our tests."], "structure": {"cell": {"a": 3.085, "c": 5.811}, "sites": [["V", "2g", 0, 0, 0.2311], ["Cr", "1c", 0.5, 0.5, 0], ["Al", "1d", 0.5, 0.5, 0.5]], "relaxed_in": "r²SCAN", "starting_structure": "a calculated one from the Alexandria database"}, "values": {"log_moment_slope_with_log_volume": 3.1, "hydrostatic_bulk_modulus_GPa": 119}, "ground_state": {"method": "r²SCAN", "program": "dft", "energy_above_hull_meV_per_atom": 102, "magnetic_order": "antiferromagnetic"}, "notes_on_the_results": {"notes": ["With 2% less and more volume (steps of 0.02 in ln V), and the shape and atoms relaxed, in the same magnetic order, the pressure changes by +2.48 and −2.30 GPa, which is a bulk modulus of 119 GPa. Each 1% of volume changes a by 0.31% and c by 0.38%.", "The integral of the spin density's size, which is 1.35 μB per atom, changes by −6.47% when squeezed and by +5.93% when stretched, so d ln m/d ln V is 3.10."]}, "run_times": {"this_property": ["r²SCAN relaxation in a fixed cell, 5 runs (8 atoms, 768 k-points, spin-polarised): from 6 s (1 step) to 19 s (3 steps) on 16 vCPUs, summing to 54 s."]}}